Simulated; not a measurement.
{"formula": "TbCoSi", "space_group": "P4/nmm", "property": "optical response and colour of a metal", "method": {"name": "r²SCAN", "program": "our DFT code", "known_error": "In our tests on 21 metals, its reflectance near 633 nm missed the measured one by 4 percentage points in the median, but by 19 to 28 in copper, TiN and AuAl₂, and in an earlier test by 38 in VN."}, "notes": ["The spectrum is that of independent particles, without local fields or spin–orbit coupling. The free electrons' damping isn't calculated, but taken as 0.1 eV. The transitions between bands are smeared by 0.1 eV, and their lifetimes, which would smooth peaks and dips, are left out.", "A reflectance is a flat surface's at normal incidence, and the colour is that of its mirror reflection in daylight. They and ε are means over polarisations. The film is free-standing and has that mean ε, and the sunlight is AM1.5G. The sphere is far smaller than the wavelength, and a value for a range is a mean over photon energy. The dip is the lowest clear local minimum from 390 to 750 nm, and its place is only rough.", "These are the figures of the magnetic order that is given, and can change much with that order. The plasma energy and colour can be far off if the moments are false. Its magnetic order, with its orbitals, has less symmetry than the structure, and so adds to any difference between polarisations. Domains, or warmth, would average that part out. The 4f electrons of Tb are held in the core, so every transition from or to them is missing.", "The lowest plasmon is taken as the first energy at which ε₁ rises through zero with an ε₂ under 2, or under 5 if that zero is sharp. The strongest peak of energy loss can lie far higher. Over 8 eV ε₁ often grazes zero, so the plasmon can be many eV wide, and another zero could have counted. Its energy hasn't been tested against measurement.", "The remaining notes are on the crystal's structure and ground state.", "Tb is calculated as trivalent, with its 4f electrons held in the core, so their moment and levels are left out. Its PAW file is pslibrary's, regenerated with an added f projector that was set by agreement with VASP.", "r²SCAN can give a metal moments that are too large, or that the real one lacks, and can choose the wrong order."], "caution": "The crystal's structure or ground state is in some doubt; see the notes after the results.", "values": {"unscreened_plasma_energy_of_free_electrons_eV": 2.36, "polarisation_of_plasmon_and_onset": "across c", "lowest_plasmon_eV": 16.37, "interband_onset_eV": null, "reflectance_percent": {"450 nm": 39, "550 nm": 48, "633 nm": 46, "650 nm": 46}, "permittivity_at_633_nm": {"ε1": 3.6, "ε2": 16}, "dip_in_reflectance": {"wavelength_nm": 420, "reflectance_percent": 35}, "interband_ε2": {"0.5 eV": 42, "0.75 eV": 35, "1 eV": 31, "1.25 eV": 22, "1.5 eV": 16, "2 eV": 16, "3 eV": 9.2, "5 eV": 8.9}, "colour_CIELAB": {"L*": 74, "a*": -4, "b*": 8, "C*": 9}, "sunlight_absorbed_by_an_opaque_piece_percent": 50, "daylight_through_a_10_nm_film_percent": 30, "width_of_hyperbolic_range_eV": null, "absorption_of_a_small_sphere_in_water_um2_per_um3": {"400 to 700 nm": 18, "700 to 1350 nm": 6.8}, "mean_interband_ε2_from_800_to_2500_nm": 29}, "structure": {"origin_choice": 2, "cell": {"a": 4.017, "c": 6.541}, "sites": [["Tb", "2c", 0.25, 0.25, 0.3133], ["Co", "2a", 0.75, 0.25, 0], ["Si", "2c", 0.25, 0.25, 0.8154]], "relaxed_in": "r²SCAN", "starting_structure": "a calculated one from the Materials Project"}, "ground_state": {"method": "r²SCAN", "program": "our DFT code", "energy_above_hull_meV_per_atom": 0, "magnetic_order_without_4f_moments": "antiferromagnetic"}, "notes_on_the_results": {"notes": ["The free electrons' plasma energy is 2.36 eV (2.6 across c and 1.9 along c). The plasmon is given for light polarised across c, where the crystal conducts best. That polarisation's ε₁ first rises through zero at 0.64 eV, but with an ε₂ of 37 that is too damped to count as a plasmon. The lowest zero that is sharp, or has little loss, is the plasmon at 16.37 eV.", "For light polarised across c, the ε₂ of the transitions between bands is already over 1 at 0.3 eV, the lowest energy that is looked at, so no onset is given. A clear window, in which it stays under 1 just above the plasmon, is looked for only where the plasmon lies under 5 eV.", "The absorption of a small sphere of it in water has no strong, clear peak between 0.5 and 5 eV, but rises to 42 μm² per μm³ by 5 eV. The sphere's plasmon needs ε₁ near −3.5 and a small ε₂.", "From 5.58 eV to 6.33 eV, ε₁ is negative for one polarisation and positive for another, and that is the widest of several such stretches. But to count as hyperbolic it has to be larger in size than ε₂ in both, and no such range is 0.05 eV wide. Within that stretch it comes nearest at 6.12 eV, where ε is 0.60 + 6.7i across c and −0.93 + 6.9i along c.", "The order of its spins splits polarisations that the structure makes alike, so its contrast between polarisations and any hyperbolic range may owe something to that order, and aren't given as values.", "The remaining notes are on the crystal's structure and ground state.", "Learned potentials relaxed some other structures of this formula and put them higher, and DFT didn't calculate them, so one may still be lower.", "In its magnetic order, a distortion strains the crystal by up to 1.0%, which is averaged out in the structure that is given."]}, "run_times": {"this_property": ["Our DFT code, r²SCAN single point with independent-particle optics (12 atoms, 420 k-points, 103 empty bands, spin-polarised): 41 min on 16 vCPUs (AMD EPYC)."]}}